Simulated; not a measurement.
{"formula": "La4Sn5Ge2", "space_group": "P2/m", "property": "Bader charges", "method": {"name": "r²SCAN, with Bader's analysis of the density", "program": "our DFT code", "known_error": "In our tests on over 100 crystals, our DFT code's and VASP's mean charges of an element differed by 0.01 e in the median, and by about 0.3 e at most, in perchlorates, where our DFT code's match a calculation with all the electrons."}, "notes": ["Sites are numbered by element in the order of the structure's list, and are given only where an element's atoms differ by 0.05 e or more.", "A Bader charge is not an oxidation state: in a salt it's usually smaller, and in an alloy it also counts how the atoms share the space.", "Our own script averages the atoms' charges, and gives any maximum of the density on a bond between two like atoms of a non-metal or metalloid to those atoms.", "Electrons between the atoms, as in an electride, count as an atom's unless the density has a maximum there.", "The values leave out spin–orbit coupling."], "values": {"mean_charges_e": {"La": 1.41, "Sn": -0.73, "Ge": -1.0}, "charges_of_unlike_sites_e": {"Sn1": -0.67, "Sn2": -0.71, "Sn3": -0.77}, "mean_basin_volumes_Å3": {"La": 24.7, "Sn": 32.6, "Ge": 26.2}}, "structure": {"cell": {"a": 7.693, "b": 4.556, "c": 8.988, "beta": 93.37}, "sites": [["La", "2m", 0.2637, 0, 0.6028], ["La", "2m", 0.2778, 0, 0.1382], ["Sn", "1b", 0, 0.5, 0], ["Sn", "2n", 0.0487, 0.5, 0.3419], ["Sn", "2n", 0.366, 0.5, 0.8703], ["Ge", "2n", 0.4114, 0.5, 0.3763]], "relaxed_in": "r²SCAN", "starting_structure": "a calculated one from the Alexandria database"}, "ground_state": {"method": "r²SCAN", "program": "our DFT code", "energy_above_hull_meV_per_atom": 10, "magnetic_order": "none"}, "run_times": {"this_property": ["Our DFT code, r²SCAN single point with Bader charges (11 atoms, 280 k-points): 20 s on 16 vCPUs (AMD EPYC)."]}}